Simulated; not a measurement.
{"formula": "In4As3P", "space_group": "P-43m", "property": "surface energy and band edges", "of": {"face": "(1 1 1)", "terminations": ["4 In, with As3P at 0.87 Å beneath it as cut", "As3P, with 4 In at 0.87 Å beneath it as cut"]}, "method": {"name": "r²SCAN+rVV10 on a slab", "program": "dft"}, "notes": ["The cut breaks 4.8 In–As (2.63 Å) and 1.6 In–P (2.57 Å) bonds per nm², for the two new faces together.", "The slab's two sides differ, so its energy and stress are their means, and any pair of numbers is in the order of the terminations.", "The slab is bare and stoichiometric. A learned potential (PET-OMat) chose its cut."], "caution": "Some of these results are doubtful; see the notes after them.", "values": {"mean_surface_energy_J_per_m2": null, "ionisation_energy_eV": null, "electron_affinity_eV": null}, "structure": {"cell": {"a": 6.032}, "sites": [["In", "4e", 0.246, 0.246, 0.246], ["As", "3c", 0, 0.5, 0.5], ["P", "1a", 0, 0, 0]], "relaxed_in": "r²SCAN+rVV10", "starting_structure": "an ordered model of a disordered alloy, made by putting other elements into a structure from the Materials Project or the Crystallography Open Database and relaxing it with the learned potential PET-OMat", "slab": {"atoms": 40, "thickness_A": 17.4, "surface_cell": {"a": 8.53, "b": 8.53, "gamma": 60.0}}}, "ground_state": {"method": "r²SCAN+rVV10", "program": "dft", "energy_above_hull_meV_per_atom": 3, "magnetic_order": "none"}, "notes_on_the_results": {"notes": ["As cut, the slab seems to have an electric field inside, from a polar cut or from charge that passes between its sides, and it wasn't relaxed. Another termination of this face needn't have one. Such a field tilts a slab's levels, and makes its energy depend on its thickness. So its figures are unreliable, and none is given as a value.", "The remaining notes are on the crystal's structure and ground state.", "In r²SCAN+rVV10, a gap as narrow as this crystal's is often half the real one, or less."], "on_the_method": {"known_error": "None applies, since it gives no value."}}, "run_times": {"this_property": ["The learned potential PET-OMat, first guess at the structure, which DFT may not use (8 atoms): 9 s on 4 vCPUs (Intel Xeon).", "The learned potential PET-OMat, screening and relaxations of candidate slabs, 4 runs (at most 128 atoms): from 51 s (1 face) to 3.1 min (9 faces) on 16 vCPUs (AMD EPYC), summing to 5.9 min.", "r²SCAN+rVV10 single point, 14 runs (cell with vacuum): from 22 s (40 atoms, 16 k-points) to 5.0 min (64 atoms, 42 k-points) on 16 vCPUs (AMD EPYC), summing to 19 min.", "r²SCAN+rVV10 single point, 7 runs: from 11 s (8 atoms, 160 k-points) to 3.2 min (8 atoms, 1,134 k-points) on 4 vCPUs (AMD EPYC), summing to 6.5 min.", "r²SCAN+rVV10 relaxation in a fixed cell, 4 runs (cell with vacuum): from 32 s (24 atoms, 12 k-points, 4 steps) to 2.7 min (48 atoms, 8 k-points, 14 steps) on 16 vCPUs (AMD EPYC), summing to 5.7 min.", "r²SCAN+rVV10 single point with band energies, 2 runs (cell with vacuum): 63 s (40 atoms, 20 k-points, bands at 16 k-points) and 2.2 min (64 atoms, 15 k-points, bands at 14 k-points) on 16 vCPUs (AMD EPYC).", "r²SCAN+rVV10 single point with band energies (8 atoms, 5×5×5 k-mesh, bands at 1 k-point): 7 s on 4 vCPUs (AMD EPYC).", "HSE06 single point with band energies (8 atoms, 5×5×5 k-mesh, bands at 2 k-points): 32 s on 16 vCPUs (AMD EPYC).", "HSE06 single point, 2 runs (6 k-points, cell with vacuum): 5.1 min (24 atoms) and 41 min (48 atoms) on 16 vCPUs (AMD EPYC).", "Together these used 22 vCPU-hours.", "These runs were for 6 cuts of its faces together."]}}